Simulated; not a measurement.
{"material": "amorphous SiO₂/largely crystalline HfO₂ with an oxide layer of 50% Ge and 50% In", "family": "dipole layers between amorphous silica and largely crystalline hafnia", "design": {"dopant": "In", "codopant": "Ge", "share": 50}, "added_cations_1e14_per_cm2": {"Ge": 3.63, "In": 3.63}, "method": "Learned potentials made this structure. NEP89 quenched the two films, and PET-MAD relaxed them, and then, with every mass set to 25 u, melted the middle of the stack at 5000 K, held it at 3200 K for 4.5 ps, cooled it to 1400 K in 9 ps and then to 100 K, and relaxed it. r²SCAN at 500 eV (PAW, Γ point, dipole correction) then relaxed it for up to 12 steps, towards 0.12 eV/Å. Atoms tagged 0 stayed where the potentials put them, and those tagged 2 moved as one body. The undoped stacks' and crystalline oxides' values were calculated beforehand in the DFT code, with the same PAW files. A threshold shift is the vacuum step of a blank, which is the same stack with a layer of HfO₂, less this stack's.", "check_against_measurements": "This method missed its check: for six elements, differences between mean shifts were 0.32 V off, where 0.25 was allowed and predicting no change gives 0.44. That supports a large change's direction, and not its size. The other quantities are unchecked. No measured shift was compared for Ge. No measured shift was compared for In.", "limits": "There is no silicon channel, gate metal or fixed charge, and the layer was put at the interface by hand. The potentials have no explicit long-range electrostatics. PET-MAD's energies favour large dipoles more than r²SCAN's do, so it probably exaggerates differences between layers. The slab's free faces can set its gap. The melt's height is fixed by an assumed volume for each oxide, which the added thickness mostly repeats.", "note": "This is one small glass. Its step scatters from glass to glass by 0.6 to 1.2 V, depending on the layer, so only the mean of many is a prediction. A state's shares are as the DFT code divides it among the atoms, and another division would give other shares.", "zero_of_the_shifts": "The blank only adds HfO₂ to HfO₂, which should shift nothing, yet its vacuum step lies 0.26 ± 0.05 V from that of the stack with no layer, for an unknown cause. So the zero of these shifts is unsure by about that much, and those from the blank were mostly more negative than the measured ones. This layer's mean shift is negative from the blank and positive from the stack with no layer, so the calculation doesn't show which way it moves a threshold.", "threshold_shift_of_all_cells_V": {"mean": -0.031, "standard_error": 0.067, "cells": 126, "mean_from_the_stack_with_no_layer": 0.234}, "left_out_of_the_mean_because": "the gap was under 0.2 eV", "r2SCAN": {"vacuum_step_hafnia_less_silica_eV": -1.157, "slab_gap_eV": 0.04, "highest_filled_state_shares": {"O": 0.6, "Si": 0.02, "Hf": 0.01, "In": 0.0, "Ge": 0.37}, "lowest_empty_state_shares": {"O": 0.93, "Si": 0.0, "Hf": 0.03, "In": 0.0, "Ge": 0.03}, "threshold_shift_V": 0.207, "largest_force_left_eV_per_angstrom": 0.367, "dopants": {"Ge": {"effective_coordination_number": 3.82, "oxygen_bond_angstrom": 1.794, "share_of_its_oxygens_on_Si": 0.44, "share_of_its_oxygens_on_Hf": 0.5}, "In": {"effective_coordination_number": 4.85, "oxygen_bond_angstrom": 2.117, "share_of_its_oxygens_on_Si": 0.25, "share_of_its_oxygens_on_Hf": 0.8}}, "Si_O_Si_bridges": 40, "oxygens_on_one_Si": 16, "O_O_bonds": 0}, "structure_from_the_learned_potentials": {"cell_angstrom": [10.5, 10.5, 29.0], "elements": "O O O O Si O O Si O O O Si O O Si O O Si O O O O O O O O O O Si O Si O Si O O Si O Si O O O O Si O Si O O Si O O Si Si Si O O Si O O O O O Si Si O Si Si O Si Si Si O O O O O O O O O O Hf Hf Hf Hf Hf O Hf O O Hf Hf O O O O O O O O Hf O O O Hf Hf O Hf O O Hf Hf O Hf O O Hf O O O O O O Hf O O Hf Hf Hf O O Hf Hf Hf O Hf O O O O O O O O O In In O O O In O Ge Ge In O O O O Ge O O O O Ge O O", "tags": "0100001010110000100011001011011001110111011010101010100011111110001101102121212122212111221212222211221212211112222121111221121121112222111112211111111111111111111111", "positions_angstrom": [[1.927, 1.31, 7.656], [8.059, 10.039, 12.855], [3.949, 4.829, 5.884], [0.362, 1.265, 5.535], [1.901, 1.433, 6.023], [4.692, 8.739, 5.4], [6.422, 5.415, 9.845], [2.369, 4.428, 6.014], [7.924, 8.432, 17.809], [0.579, 6.617, 7.458], [1.397, 8.792, 11.813], [6.016, 6.956, 10.173], [9.398, 4.539, 7.235], [5.057, 4.369, 8.085], [8.849, 8.543, 6.08], [2.846, 0.21, 5.508], [10.307, 0.387, 11.807], [0.757, 1.27, 8.772], [10.086, 7.746, 5.359], [2.122, 8.178, 5.879], [0.878, 2.937, 12.302], [0.45, 7.852, 14.083], [7.41, 8.107, 5.447], [7.438, 3.297, 8.461], [5.667, 2.885, 10.228], [5.612, 6.641, 6.694], [4.858, 7.724, 9.316], [2.698, 0.45, 11.431], [5.364, 5.053, 6.654], [2.869, 6.997, 13.146], [2.821, 4.315, 15.563], [6.166, 9.104, 7.518], [8.04, 3.655, 6.984], [5.712, 6.891, 11.753], [0.713, 6.294, 11.88], [8.707, 8.423, 9.304], [9.86, 1.13, 7.967], [0.634, 3.531, 13.761], [4.296, 3.89, 15.146], [0.048, 5.15, 9.596], [2.357, 2.89, 5.461], [8.63, 9.882, 10.057], [9.992, 6.181, 10.798], [6.804, 4.389, 6.173], [10.018, 8.153, 15.398], [1.598, 4.3, 7.47], [5.196, 1.14, 12.006], [5.981, 8.136, 6.211], [7.782, 1.556, 11.286], [1.528, 5.65, 5.26], [6.312, 2.227, 11.564], [9.491, 1.085, 6.38], [6.163, 3.982, 9.19], [8.904, 10.156, 5.928], [3.611, 9.394, 7.706], [0.962, 7.053, 5.941], [4.941, 7.35, 17.378], [1.002, 10.371, 9.589], [9.902, 7.607, 10.013], [0.769, 2.512, 9.75], [2.663, 5.591, 16.516], [8.695, 0.198, 11.495], [4.271, 10.449, 11.441], [8.875, 8.168, 7.654], [4.966, 9.235, 8.597], [0.256, 5.11, 7.973], [4.464, 9.223, 12.475], [1.358, 7.488, 12.775], [3.306, 9.262, 6.107], [1.202, 10.263, 11.197], [4.86, 10.222, 9.888], [8.444, 2.309, 6.16], [2.632, 6.629, 23.678], [4.216, 0.075, 17.771], [2.628, 1.38, 23.681], [1.95, 4.346, 14.226], [6.13, 9.069, 23.737], [9.471, 5.589, 20.038], [4.377, 1.419, 21.727], [5.709, 7.036, 14.339], [9.63, 5.258, 22.207], [4.38, 2.672, 23.311], [0.881, 7.921, 23.309], [7.709, 0.101, 14.738], [7.879, 7.922, 23.308], [3.021, 2.493, 19.214], [0.936, 6.996, 19.637], [9.606, 0.35, 19.852], [7.879, 1.422, 21.726], [0.88, 2.671, 23.31], [2.469, 4.272, 18.525], [2.631, 9.07, 23.74], [9.846, 4.467, 13.899], [0.882, 4.143, 21.921], [0.876, 1.42, 21.725], [2.63, 3.821, 23.738], [9.629, 6.626, 23.679], [7.877, 6.671, 21.724], [2.604, 0.795, 15.203], [9.497, 9.709, 17.906], [6.128, 6.628, 23.679], [9.63, 3.817, 23.732], [2.626, 0.034, 20.151], [2.632, 0.008, 22.212], [8.777, 3.777, 15.422], [6.13, 1.379, 23.681], [6.13, 5.258, 22.208], [9.602, 4.234, 17.075], [2.656, 7.726, 18.853], [7.816, 7.119, 19.484], [6.385, 4.181, 18.389], [7.88, 9.395, 21.921], [6.13, 0.008, 22.211], [9.631, 9.066, 23.732], [6.131, 3.82, 23.736], [7.691, 1.383, 19.49], [4.378, 6.669, 21.722], [6.46, 9.325, 15.663], [6.193, 0.16, 20.143], [0.644, 0.779, 17.465], [4.452, 4.852, 18.352], [4.38, 4.142, 21.922], [4.38, 7.92, 23.309], [0.513, 8.18, 16.727], [6.811, 3.432, 16.567], [7.88, 2.672, 23.31], [6.012, 3.083, 14.738], [6.774, 7.454, 16.329], [4.38, 9.393, 21.922], [2.65, 5.523, 20.145], [4.575, 6.742, 19.382], [4.368, 0.957, 19.457], [9.632, 0.008, 22.209], [0.884, 9.394, 21.922], [2.63, 5.257, 22.209], [7.88, 4.144, 21.92], [6.234, 5.428, 20.097], [7.353, 5.986, 17.842], [8.264, 3.359, 19.173], [6.072, 7.934, 19.827], [8.668, 7.256, 15.386], [9.63, 1.376, 23.682], [0.879, 6.669, 21.724], [9.822, 8.18, 19.417], [7.068, 5.772, 12.842], [2.794, 7.658, 16.753], [7.253, 4.854, 14.627], [3.592, 8.639, 15.088], [0.274, 2.397, 14.964], [1.102, 1.312, 19.548], [5.875, 2.381, 19.09], [1.419, 1.596, 16.105], [4.338, 7.867, 13.614], [4.441, 10.435, 15.793], [8.645, 5.759, 11.516], [6.341, 3.401, 12.686], [2.201, 3.176, 16.639], [0.779, 5.566, 18.342], [9.793, 4.318, 18.79], [0.627, 3.285, 19.247], [9.396, 9.716, 15.606], [5.773, 1.104, 14.772], [8.076, 2.058, 14.697], [1.846, 3.453, 10.869], [8.121, 0.626, 17.718], [7.32, 7.777, 9.739]]}, "structure_after_r2SCAN": {"cell_angstrom": [10.5, 10.5, 29.0], "elements": "O O O O Si O O Si O O O Si O O Si O O Si O O O O O O O O O O Si O Si O Si O O Si O Si O O O O Si O Si O O Si O O Si Si Si O O Si O O O O O Si Si O Si Si O Si Si Si O O O O O O O O O O Hf Hf Hf Hf Hf O Hf O O Hf Hf O O O O O O O O Hf O O O Hf Hf O Hf O O Hf Hf O Hf O O Hf O O O O O O Hf O O Hf Hf Hf O O Hf Hf Hf O Hf O O O O O O O O O In In O O O In O Ge Ge In O O O O Ge O O O O Ge O O", "tags": "0100001010110000100011001011011001110111011010101010100011111110001101102121212122212111221212222211221212211112222121111221121121112222111112211111111111111111111111", "positions_angstrom": [[1.927, 1.31, 7.656], [8.415, 10.069, 12.85], [3.949, 4.829, 5.884], [0.362, 1.265, 5.535], [1.901, 1.433, 6.023], [4.692, 8.739, 5.4], [6.558, 5.519, 9.712], [2.369, 4.428, 6.014], [8.57, 8.275, 17.558], [0.579, 6.617, 7.458], [1.601, 8.763, 11.655], [6.082, 7.013, 10.126], [9.398, 4.539, 7.235], [5.057, 4.369, 8.085], [8.849, 8.543, 6.08], [2.846, 0.21, 5.508], [10.57, 0.458, 11.786], [0.757, 1.27, 8.772], [10.086, 7.746, 5.359], [2.122, 8.178, 5.879], [1.581, 2.885, 12.057], [1.056, 7.7, 13.964], [7.41, 8.107, 5.447], [7.438, 3.297, 8.461], [5.778, 3.019, 10.302], [5.612, 6.641, 6.694], [4.869, 7.747, 9.346], [2.937, 0.414, 11.427], [5.364, 5.053, 6.654], [3.285, 6.918, 12.728], [3.351, 4.201, 15.289], [6.166, 9.104, 7.518], [8.04, 3.655, 6.984], [5.761, 6.796, 11.708], [0.963, 6.261, 11.718], [8.783, 8.443, 9.3], [9.86, 1.13, 7.967], [1.184, 3.38, 13.526], [4.796, 3.782, 14.802], [0.134, 5.1, 9.594], [2.357, 2.89, 5.461], [8.87, 9.896, 10.047], [10.145, 6.182, 10.767], [6.804, 4.389, 6.173], [10.612, 7.984, 15.231], [1.598, 4.3, 7.47], [5.433, 1.198, 11.978], [5.981, 8.136, 6.211], [8.0, 1.55, 11.196], [1.528, 5.65, 5.26], [6.561, 2.252, 11.501], [9.491, 1.085, 6.38], [6.204, 4.05, 9.169], [8.904, 10.156, 5.928], [3.611, 9.394, 7.706], [0.962, 7.053, 5.941], [5.616, 7.22, 17.167], [1.148, 10.412, 9.575], [9.963, 7.566, 9.954], [0.724, 2.566, 9.678], [3.341, 5.437, 16.308], [8.959, 0.227, 11.465], [4.518, 10.494, 11.398], [8.875, 8.168, 7.654], [4.966, 9.235, 8.597], [0.256, 5.11, 7.973], [4.878, 9.243, 12.352], [1.758, 7.419, 12.532], [3.306, 9.262, 6.107], [1.438, 10.283, 11.162], [5.006, 10.292, 9.822], [8.444, 2.309, 6.16], [3.325, 6.528, 23.368], [4.966, 0.015, 17.44], [3.321, 1.279, 23.371], [2.374, 4.361, 14.044], [6.823, 8.968, 23.427], [10.152, 5.472, 19.718], [5.07, 1.318, 21.417], [6.176, 6.944, 14.122], [10.324, 5.157, 21.897], [5.074, 2.572, 23.001], [1.574, 7.82, 22.999], [8.304, 0.088, 14.763], [8.572, 7.821, 22.999], [3.719, 2.368, 18.86], [1.596, 6.865, 19.338], [10.275, 0.237, 19.529], [8.572, 1.321, 21.416], [1.574, 2.57, 23.0], [3.127, 4.143, 18.217], [3.324, 8.969, 23.431], [10.332, 4.238, 13.568], [1.575, 4.042, 21.611], [1.569, 1.32, 21.415], [3.324, 3.72, 23.429], [10.322, 6.525, 23.369], [8.571, 6.571, 21.414], [3.248, 0.577, 14.945], [10.165, 9.561, 17.645], [6.822, 6.528, 23.369], [10.324, 3.716, 23.422], [3.321, -0.081, 19.833], [3.326, -0.093, 21.902], [9.268, 3.866, 15.18], [6.823, 1.279, 23.371], [6.823, 5.157, 21.898], [10.356, 3.919, 16.762], [3.294, 7.638, 18.539], [8.568, 6.986, 19.173], [7.048, 4.054, 18.219], [8.573, 9.294, 21.611], [6.823, -0.092, 21.901], [10.324, 8.965, 23.422], [6.824, 3.719, 23.426], [8.407, 1.262, 19.174], [5.071, 6.569, 21.412], [7.085, 9.122, 15.437], [6.886, -0.031, 19.788], [1.294, 0.62, 17.171], [5.127, 4.745, 18.142], [5.073, 4.042, 21.612], [5.073, 7.819, 22.999], [1.105, 8.033, 16.563], [7.321, 3.276, 16.451], [8.574, 2.572, 23.0], [6.528, 2.931, 14.66], [7.366, 7.226, 16.015], [5.073, 9.292, 21.612], [3.32, 5.448, 19.818], [5.161, 6.621, 19.093], [5.043, 0.846, 19.151], [10.325, -0.093, 21.899], [1.577, 9.293, 21.612], [3.324, 5.157, 21.899], [8.573, 4.044, 21.61], [6.902, 5.446, 19.808], [8.091, 5.79, 17.567], [8.974, 3.228, 18.898], [6.773, 7.808, 19.602], [9.326, 7.007, 15.245], [10.324, 1.275, 23.372], [1.572, 6.568, 21.414], [10.491, 8.067, 19.172], [7.25, 5.609, 12.737], [3.291, 7.502, 16.448], [7.652, 4.9, 14.631], [4.096, 8.39, 14.793], [0.954, 2.147, 14.607], [1.787, 1.192, 19.236], [6.589, 2.284, 19.022], [2.062, 1.428, 15.798], [4.813, 7.688, 13.203], [5.043, 10.131, 15.469], [8.828, 5.74, 11.508], [6.767, 3.414, 12.632], [2.799, 3.024, 16.35], [1.429, 5.442, 18.022], [10.493, 4.182, 18.47], [1.331, 3.178, 18.998], [10.009, 9.531, 15.406], [6.374, 0.973, 14.681], [8.63, 2.095, 14.557], [1.942, 3.62, 10.468], [8.757, 0.488, 17.362], [7.359, 7.929, 9.838]]}, "run_times": ["melt and quench of 2 cells with the learned potential PET-MAD, 64 runs (166 atoms): 2,093 to 8,731 s each on 4 vCPUs (AMD EPYC, Intel Xeon).", "r²SCAN relaxation, 128 runs (166 atoms): 123 to 1,197 s each on 16 vCPUs (AMD EPYC, Intel Xeon).", "HSE06 single point, 4 runs (166 atoms): 577 to 977 s each on 16 vCPUs (AMD EPYC, Intel Xeon)."]}